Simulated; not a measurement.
{"material": "amorphous Nb₇₂Ge₁₄Zr₁₄ oxide", "family": "optical oxide films and glasses", "design": {"base": "Nb", "second": "Ge", "second_percent": 14, "third": "Zr", "third_percent": 14, "fourth": null, "fourth_percent": 0}, "nominal_atomic_percent": {"Ge": 4.17, "Nb": 21.43, "O": 70.24, "Zr": 4.17}, "method": "The learned potential PET-MAD-S 1.6 cooled 6 melts of about 101 atoms (starting temperature 3000 to 3900 K) at 65 to 87 K/ps, with its pressure corrected to DFT's, to 45% of their starting temperature, and then to 300 K in a few ps. r²SCAN+rVV10 then relaxed each glass's atoms and volume at 0 K. Springs kept the hot anions from pairing. So fast a quench leaves more disorder than a real glass has, and the composition may really crystallise or unmix. VASP then calculated the cells in r²SCAN+rVV10 at one k-point, without spin. A cell counts as relaxed if no force is over 0.15 eV/Å. A learned potential proposes how the ions follow a strain or a field, and directions in which it slides are pinned. That can leave one cell's modulus a fifth too high. The moduli are Voigt's averages, an upper bound. Neighbours are counted within 1.32 times the cation's usual distance to its three nearest anions, and their means are over the cations. The mean bond length averages each kind of bond's median. The formation energy is from the elements' crystals and molecules, whose runs had their own cutoff and k-meshes, with no correction. The electrons' responses are plain r²SCAN's. The spectrum is of independent electrons on a finer mesh, with the empty bands raised by HSE06's shift. Tauc's line is fitted where α is 30,000 to 200,000 per cm, and no gap is given where it ends well below the cells' lowest transitions. The index is at 633 nm, from ε∞ in a finite field, with that spectrum's dispersion.", "check_against_measurements": {"summary": "Against measurements on dense films and bulk glasses of oxides and oxynitrides, this method's mean error, and its root-mean-square error in a change, were: density 1% low and 5% (45 cases); Young's modulus 18% low and 21% (29 cases); index 1% high and 3% (34 cases); dielectric constant κ 3% low and 37% (76 cases); Tauc gap 13% low and 23% (31 cases, and 1 with no value). Over amorphous materials of all sorts, they were 1% high and 2% for 50 bond lengths, and 1% high and 13% for 53 coordination numbers. No formation energy or thermal conductivity was compared.", "properties": {"density": {"bar": "met", "least_change_taken_as_resolved": "12%"}, "Young's modulus": {"bar": "missed, with an error in a change of 21% (23% among films), against a bar of 11% and 64% for predicting no change", "least_change_taken_as_resolved": "26%"}, "refractive index": {"bar": "missed, with an error in a change of 4.1% among films, against a bar of 3.5% and 19% for predicting no change", "least_change_taken_as_resolved": "7%"}, "dielectric constant κ": {"bar": "missed, with an error in a change of 37% (45% among films), against a bar of 15% and 90% for predicting no change", "least_change_taken_as_resolved": "57%"}, "Tauc gap": {"bar": "missed, with an error in a change of 23%, against a bar of 9% and 39% for predicting no change", "least_change_taken_as_resolved": "26%"}, "mean bond length": {"bar": "missed, with an error in a change of 2.7% among films, against a bar of 2% and 22% for predicting no change", "least_change_taken_as_resolved": "4%"}, "mean coordination number": {"bar": "missed, with an error in a change of 13% (15% among films), against a bar of 10% and 69% for predicting no change", "least_change_taken_as_resolved": "17%"}}}, "density_g_per_cm3": {"mean": 4.349, "standard_error": 0.132, "cells": 6}, "youngs_modulus_gpa": {"mean": 72.816, "standard_error": 4.833, "cells": 6}, "refractive_index": {"mean": 2.126, "standard_error": 0.041, "cells": 4}, "static_dielectric_constant": {"mean": 21.239, "standard_error": 2.038, "cells": 4}, "tauc_gap_ev": {"mean": 4.156, "standard_error": 0.032, "cells": 4}, "mean_coordination": {"mean": 5.472, "standard_error": 0.1, "cells": 6}, "mean_bond_length_angstrom": {"mean": 1.957, "standard_error": 0.008, "cells": 6}, "formation_energy_ev_per_atom": {"mean": -2.792, "standard_error": 0.009, "cells": 6}, "reuss_lower_bound_on_youngs_modulus_gpa": 64.443, "neighbours": {"Ge": {"O": {"number": 4.16, "median_distance_angstrom": 1.765}}, "Nb": {"O": {"number": 5.577, "median_distance_angstrom": 1.951}}, "O": {"Ge": {"number": 0.245, "median_distance_angstrom": 1.765}, "Nb": {"number": 1.706, "median_distance_angstrom": 1.951}, "Zr": {"number": 0.367, "median_distance_angstrom": 2.114}}, "Zr": {"O": {"number": 6.24, "median_distance_angstrom": 2.114}}}, "spectrum": {"note": "Near and below the gap it includes the defect states that so fast a quench leaves.", "photon_energy_ev": [3.2, 3.7, 4.2, 4.7, 5.2, 5.7, 6.2, 6.7, 7.2], "epsilon_2": [0.0, 0.0, 0.065, 0.884, 2.661, 4.604, 5.357, 5.365, 4.968]}, "notes_on_the_results": {"remarks": ["HSE06's highest filled and lowest empty levels at Γ, which may be a defect's, lie 4.28, 4.11, 4.09, 4.16 eV apart in the cells. It puts the six levels on each side of the gap 1.07 eV further apart, on average, than r²SCAN does.", "Tauc's line is fitted to the cells' mean r²SCAN spectrum of independent electrons, raised by that much, where α is 30,000 to 200,000 cm⁻¹. α first reaches 10,000 cm⁻¹ at 4.30 eV and 100,000 cm⁻¹ at 4.80 eV.", "The cells' own indices are 2.103, 2.018, 2.175, 2.204, and those cells' mean density is 4.456 g/cm³."]}, "run_times": ["melt and quench on the learned potential PET-MAD-S 1.6 (with VASP's single points, to correct its pressure), 6 runs (97 to 104 atoms): 8,528 to 11,333 s each on 4 vCPUs (AMD EPYC).", "r²SCAN+rVV10 relaxation in VASP, 6 runs (97 to 104 atoms): 852 to 2,145 s each on 16 vCPUs (AMD EPYC, Intel Xeon).", "r²SCAN response to a field in VASP, 4 runs (97 to 101 atoms): 3,506 to 5,817 s each on 16 vCPUs (AMD EPYC, Intel Xeon).", "r²SCAN response to a field in VASP (again, by damped steps, as the Born charges had missed their sum rule) (101 atoms): 7,959 s on 16 vCPUs (AMD EPYC).", "r²SCAN+rVV10 force constants in VASP, 4 runs (97 to 101 atoms): 1,032 to 1,455 s each on 16 vCPUs (AMD EPYC, Intel Xeon).", "r²SCAN+rVV10 elastic constants in VASP, 6 runs (97 to 104 atoms): 1,633 to 4,077 s each on 16 vCPUs (AMD EPYC, Intel Xeon).", "HSE06 levels in VASP, 4 runs (97 to 101 atoms): 211 to 520 s each on 16 vCPUs (AMD EPYC, Intel Xeon).", "r²SCAN optical spectrum in VASP, 4 runs (97 to 101 atoms): 535 to 1,979 s each on 16 vCPUs (AMD EPYC, Intel Xeon)."]}